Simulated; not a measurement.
{"series": "SiHCl* → SiCl* + H*, on the clean faces of conductors", "what_changes": "the face", "about": "These values are gathered from the members' own records, and the series may have further members that aren't given here. A pair of members is compared in the methods that have both. The methods disagree on it if two put it in opposite orders, each by more than any stated margin, and it's otherwise too close to tell if one is within that margin. Signs are counted likewise. A percentage is null where the mean size is within the margin. Agreement between methods doesn't show that they're right.", "quantities": [{"quantity": "the reaction's energy, in eV", "methods_and_checks": ["Plane-wave PAW DFT. rev-vdW-DF2 made the structures and vibrations, from starts that learned potentials proposed, and r²SCAN+rVV10, optB88-vdW and RPBE are single points on those structures. optB88-vdW is close kin to rev-vdW-DF2, so their agreement shows little, and RPBE has no dispersion, so it binds large fragments too weakly. A star marks what is adsorbed. Each fragment is alone in its cell on a clean face, where a film that grows is crowded and rough. Energies are electronic, with no zero-point energy unless they say so. Against 9 binding energies of H, O and small molecules on Ru, Rh and Ir, derived from measurements, the mean absolute error was 0.33 eV (29% of the mean size) in rev-vdW-DF2, 0.49 (43%) in r²SCAN+rVV10, 0.33 (29%) in optB88-vdW and 0.29 (25%) in RPBE. In rev-vdW-DF2, all of them were too strong. RPBE's error is mostly that of NH₃ and two alkanes, which it binds too weakly or not at all. In rev-vdW-DF2, 7 differences between them of over 0.2 eV (0.61 on average) were 25% off, and 100% had the right sign. So rev-vdW-DF2 missed our pass mark (0.2 eV and 25%, with differences under 50% off and 85% right in sign). Trends between faces are barely tested. No measured case had a halogen, a precursor or a large ligand, or was on Mo or a compound."], "members": [{"member": "C49-TiSi₂(021)", "rev-vdW-DF2": -0.48, "r²SCAN+rVV10": -0.5, "optB88-vdW": -0.36, "RPBE": -0.42}, {"member": "C54-TiSi₂(111)", "rev-vdW-DF2": 0.04, "r²SCAN+rVV10": 0.12, "optB88-vdW": 0.15, "RPBE": 0.22}, {"member": "C54-TiSi₂(131)", "r²SCAN+rVV10": 0.37, "RPBE": 0.2}, {"member": "Co(0001)", "rev-vdW-DF2": -0.61, "optB88-vdW": -0.55, "RPBE": -0.67}, {"member": "CoSi(100)", "rev-vdW-DF2": 0.07, "r²SCAN+rVV10": 0.17, "optB88-vdW": 0.08, "RPBE": 0.1}, {"member": "CoSi₂(110)", "rev-vdW-DF2": -0.46, "r²SCAN+rVV10": -0.69, "optB88-vdW": -0.3, "RPBE": -0.51}, {"member": "CoSi₂(111)", "rev-vdW-DF2": -0.13, "r²SCAN+rVV10": -0.38, "optB88-vdW": 0.04, "RPBE": -0.29}, {"member": "CsCl-type RuSi(110)", "rev-vdW-DF2": 0.0, "r²SCAN+rVV10": -0.04, "optB88-vdW": 0.09, "RPBE": 0.02}, {"member": "Cu(111)", "rev-vdW-DF2": -0.13, "r²SCAN+rVV10": -0.25, "optB88-vdW": -0.05, "RPBE": -0.11}, {"member": "HfSi(210)", "rev-vdW-DF2": 0.19, "r²SCAN+rVV10": 0.3, "optB88-vdW": 0.22, "RPBE": 0.3}, {"member": "Ir(111)", "rev-vdW-DF2": -0.73, "r²SCAN+rVV10": -0.82, "optB88-vdW": -0.69, "RPBE": -0.88}, {"member": "IrSi(011)", "rev-vdW-DF2": 0.06, "r²SCAN+rVV10": 0.04, "optB88-vdW": 0.17, "RPBE": -0.05}, {"member": "MnP-type RhSi(011)", "rev-vdW-DF2": 0.07, "r²SCAN+rVV10": 0.09, "optB88-vdW": 0.06, "RPBE": -0.14}, {"member": "Mo(110)", "rev-vdW-DF2": -0.47, "r²SCAN+rVV10": -0.51, "optB88-vdW": -0.47, "RPBE": -0.46}, {"member": "Mo(321)", "rev-vdW-DF2": -0.51, "r²SCAN+rVV10": -0.54, "optB88-vdW": -0.51, "RPBE": -0.56}, {"member": "Mo₃Si(110)", "rev-vdW-DF2": 0.21, "r²SCAN+rVV10": 0.2, "optB88-vdW": 0.26, "RPBE": 0.26}, {"member": "Mo₅Si₃(110)", "rev-vdW-DF2": -0.23, "r²SCAN+rVV10": -0.28, "optB88-vdW": -0.17, "RPBE": -0.23}, {"member": "NbSi₂(10-12)", "rev-vdW-DF2": -0.41, "r²SCAN+rVV10": -0.5, "optB88-vdW": -0.42, "RPBE": -0.32}, {"member": "Ni(111)", "rev-vdW-DF2": -0.69, "r²SCAN+rVV10": -0.61, "optB88-vdW": -0.62, "RPBE": -0.75}, {"member": "NiSi(010)", "rev-vdW-DF2": -0.3, "r²SCAN+rVV10": -0.26, "optB88-vdW": -0.29, "RPBE": -0.29}, {"member": "NiSi(111)", "rev-vdW-DF2": -0.83, "r²SCAN+rVV10": -1.05, "optB88-vdW": -0.73, "RPBE": -0.76}, {"member": "NiSi₂(111)", "rev-vdW-DF2": 0.02, "r²SCAN+rVV10": -0.05, "optB88-vdW": 0.03, "RPBE": 0.03}, {"member": "PtSi(011)", "rev-vdW-DF2": -0.47, "r²SCAN+rVV10": -0.59, "optB88-vdW": -0.42, "RPBE": -0.47}, {"member": "Rh(100)", "rev-vdW-DF2": -1.23, "r²SCAN+rVV10": -1.34, "optB88-vdW": -1.17, "RPBE": -1.44}, {"member": "Rh(111)", "rev-vdW-DF2": -0.71, "r²SCAN+rVV10": -0.77, "optB88-vdW": -0.64, "RPBE": -0.83}, {"member": "Rh(211)", "rev-vdW-DF2": -1.23, "r²SCAN+rVV10": -1.26, "optB88-vdW": -1.24, "RPBE": -1.25}, {"member": "Ru(0001)", "rev-vdW-DF2": -0.35, "r²SCAN+rVV10": -0.35, "optB88-vdW": -0.34, "RPBE": -0.31}, {"member": "ScSi(010)", "note": "SiHCl* has a pose 0.74 eV lower in rev-vdW-DF2 that counts as broken, though its Si–Cl distance is only 2.94 Å, so its energy depends on where a bond is taken to end. ", "rev-vdW-DF2": -0.75, "r²SCAN+rVV10": -0.71, "optB88-vdW": -0.81, "RPBE": -0.48}, {"member": "TaSi₂(10-12)", "rev-vdW-DF2": -0.28, "r²SCAN+rVV10": -0.35, "optB88-vdW": -0.28, "RPBE": -0.27}, {"member": "TiSi(210)", "rev-vdW-DF2": 0.17, "r²SCAN+rVV10": 0.26, "optB88-vdW": 0.2, "RPBE": 0.29}, {"member": "Ti₅Si₃(0001)", "note": "SiHCl* has no spin in r²SCAN+rVV10, which would make the slab a stronger magnet. Its energy includes rev-vdW-DF2's change with spin less the clean slab's, of -0.01 eV. SiHCl* had the program's warning on its electronic state: unconfirmed state. H* has no spin in r²SCAN+rVV10, which would make the slab a stronger magnet. Its energy includes rev-vdW-DF2's change with spin less the clean slab's, of -0.03 eV. H* had the program's warning on its electronic state: changed order, unconfirmed state. SiCl* has no spin in r²SCAN+rVV10, which would make the slab a stronger magnet. Its energy includes rev-vdW-DF2's change with spin less the clean slab's, of -0.01 eV. SiCl* had the program's warning on its electronic state: unconfirmed state.", "rev-vdW-DF2": -0.52, "r²SCAN+rVV10": -0.53, "optB88-vdW": -0.5, "RPBE": -0.45}, {"member": "W(110)", "r²SCAN+rVV10": -0.56, "optB88-vdW": -0.48}, {"member": "ZrSi₂(021)", "rev-vdW-DF2": -0.63, "r²SCAN+rVV10": -0.66, "optB88-vdW": -0.53, "RPBE": -0.62}, {"member": "hexagonal MoSi₂(10-11)", "rev-vdW-DF2": -0.48, "r²SCAN+rVV10": -0.57, "optB88-vdW": -0.37, "RPBE": -0.48}, {"member": "tetragonal MoSi₂(110)", "rev-vdW-DF2": 0.07, "r²SCAN+rVV10": 0.12, "optB88-vdW": 0.05, "RPBE": 0.07}, {"member": "tetragonal MoSi₂(112)", "note": "SiCl* moves distant atoms of the slab by up to 0.44 Å, so its energy may include a change of the face itself.", "rev-vdW-DF2": -0.14, "r²SCAN+rVV10": -0.18, "optB88-vdW": -0.06, "RPBE": -0.19}, {"member": "tetragonal WSi₂(112)", "rev-vdW-DF2": -0.16, "r²SCAN+rVV10": -0.2, "optB88-vdW": -0.15, "RPBE": -0.23}, {"member": "δ-Ni₂Si(100)", "rev-vdW-DF2": 0.13, "r²SCAN+rVV10": 0.31, "optB88-vdW": 0.12, "RPBE": -0.11}]}, {"quantity": "the barrier, as the rise from the reactants to the highest of them, the top and the products, in eV", "methods_and_checks": ["Plane-wave PAW DFT. rev-vdW-DF2 made the structures and vibrations, from starts that learned potentials proposed, and r²SCAN+rVV10, optB88-vdW and RPBE are single points on those structures. optB88-vdW is close kin to rev-vdW-DF2, so their agreement shows little, and RPBE has no dispersion, so it binds large fragments too weakly. A star marks what is adsorbed. Each fragment is alone in its cell on a clean face, where a film that grows is crowded and rough. Energies are electronic, with no zero-point energy unless they say so. Against 15 barriers of small molecules on Ru, Rh, Ir and NiAl, derived from measurements (three are those of functionals that match molecular beams, one of them RPBE), the mean absolute error was 0.41 eV (46% of the mean size) in rev-vdW-DF2, 0.50 (55%) in r²SCAN+rVV10, 0.35 (39%) in optB88-vdW and 0.16 (18%) in RPBE. On average rev-vdW-DF2 put the 7 from the gas 0.56 eV (77%) too low, the 5 splittings on the surface 0.29 eV (31%) too low and the 3 recombinations 0.28 eV (22%) too high. In rev-vdW-DF2, 29 differences between them of over 0.2 eV (0.87 on average) were 58% off, and 86% had the right sign. So rev-vdW-DF2 missed our pass mark (0.2 eV and 25%, with differences under 50% off and 85% right in sign). RPBE met it. Trends between faces are barely tested. No measured case had a halogen, a precursor or a large ligand, or was on Mo or a silicide."], "members": [{"member": "C49-TiSi₂(021)", "rev-vdW-DF2": 0.24, "r²SCAN+rVV10": 0.36, "optB88-vdW": 0.36, "RPBE": 0.31}, {"member": "C54-TiSi₂(111)", "rev-vdW-DF2": 0.51, "r²SCAN+rVV10": 0.65, "optB88-vdW": 0.63, "RPBE": 0.7}, {"member": "C54-TiSi₂(131)", "note": "Further bonds part past its top.", "rev-vdW-DF2": 0.37, "optB88-vdW": 0.38, "RPBE": 0.4}, {"member": "Co(0001)", "note": "On the lowest proposed path DFT couldn't converge this step's saddle, so the barrier is only an estimate, which may be too high or too low. Further bonds part past its top. ", "rev-vdW-DF2": 0.38, "r²SCAN+rVV10": 0.31, "optB88-vdW": 0.39, "RPBE": 0.42}, {"member": "CoSi(100)", "rev-vdW-DF2": 0.26, "r²SCAN+rVV10": 0.22, "optB88-vdW": 0.28, "RPBE": 0.15}, {"member": "CoSi₂(110)", "rev-vdW-DF2": 0.03, "r²SCAN+rVV10": 0.0, "optB88-vdW": 0.14, "RPBE": 0.0}, {"member": "CoSi₂(111)", "rev-vdW-DF2": 0.88, "r²SCAN+rVV10": 0.92, "optB88-vdW": 0.96, "RPBE": 0.88}, {"member": "CsCl-type RuSi(110)", "optB88-vdW": 0.44, "RPBE": 0.37}, {"member": "Cu(111)", "rev-vdW-DF2": 0.21, "r²SCAN+rVV10": 0.12, "optB88-vdW": 0.31, "RPBE": 0.25}, {"member": "HfSi(210)", "rev-vdW-DF2": 0.45, "r²SCAN+rVV10": 0.59, "optB88-vdW": 0.48, "RPBE": 0.53}, {"member": "Ir(111)", "note": "The saddle's mode hardly changes the reacting Si–H distance, so it's mainly another motion, such as a turn, a slide or an approach to the slab.", "rev-vdW-DF2": 0.2, "r²SCAN+rVV10": 0.23, "optB88-vdW": 0.18, "RPBE": 0.01}, {"member": "IrSi(011)", "note": "On a rigid slab the saddle has no imaginary mode, so its lowest one is left out of the rates.", "r²SCAN+rVV10": 0.38, "optB88-vdW": 0.35, "RPBE": 0.29}, {"member": "MnP-type RhSi(011)", "r²SCAN+rVV10": 0.53, "optB88-vdW": 0.57, "RPBE": 0.35}, {"member": "Mo(110)", "rev-vdW-DF2": 0.13, "r²SCAN+rVV10": 0.15, "optB88-vdW": 0.12, "RPBE": 0.13}, {"member": "Mo(321)", "rev-vdW-DF2": 0.04, "r²SCAN+rVV10": 0.04, "optB88-vdW": 0.06, "RPBE": 0.01}, {"member": "Mo₃Si(110)", "rev-vdW-DF2": 0.21, "r²SCAN+rVV10": 0.2, "optB88-vdW": 0.26, "RPBE": 0.26}, {"member": "Mo₅Si₃(110)", "rev-vdW-DF2": 0.56, "r²SCAN+rVV10": 0.44, "optB88-vdW": 0.64, "RPBE": 0.4}, {"member": "NbSi₂(10-12)", "rev-vdW-DF2": 0.05, "r²SCAN+rVV10": 0.04, "optB88-vdW": 0.06, "RPBE": 0.14}, {"member": "Ni(111)", "note": "The saddle's mode hardly changes the reacting Si–H distance, so it's mainly another motion, such as a turn, a slide or an approach to the slab.", "rev-vdW-DF2": 0.08, "r²SCAN+rVV10": 0.14, "optB88-vdW": 0.08, "RPBE": 0.0}, {"member": "NiSi(010)", "note": "On a rigid slab the saddle has no imaginary mode, so its lowest one is left out of the rates.", "rev-vdW-DF2": 0.27, "r²SCAN+rVV10": 0.41, "optB88-vdW": 0.28, "RPBE": 0.3}, {"member": "NiSi(111)", "note": "The saddle's mode hardly changes the reacting Si–H distance, so it's mainly another motion, such as a turn, a slide or an approach to the slab.", "rev-vdW-DF2": 0.28, "r²SCAN+rVV10": 0.26, "optB88-vdW": 0.32, "RPBE": 0.37}, {"member": "NiSi₂(111)", "rev-vdW-DF2": 0.39, "r²SCAN+rVV10": 0.36, "optB88-vdW": 0.46, "RPBE": 0.38}, {"member": "PtSi(011)", "rev-vdW-DF2": 0.46, "r²SCAN+rVV10": 0.41, "optB88-vdW": 0.52, "RPBE": 0.47}, {"member": "Rh(100)", "note": "The saddle's mode hardly changes the reacting Si–H distance, so it's mainly another motion, such as a turn, a slide or an approach to the slab.", "rev-vdW-DF2": 0.3, "r²SCAN+rVV10": 0.37, "optB88-vdW": 0.25, "RPBE": 0.04}, {"member": "Rh(111)", "note": "The saddle's mode hardly changes the reacting Si–H distance, so it's mainly another motion, such as a turn, a slide or an approach to the slab.", "rev-vdW-DF2": 0.21, "r²SCAN+rVV10": 0.24, "optB88-vdW": 0.19, "RPBE": 0.03}, {"member": "Rh(211)", "rev-vdW-DF2": 0.1, "r²SCAN+rVV10": 0.07, "optB88-vdW": 0.11, "RPBE": 0.16}, {"member": "Ru(0001)", "rev-vdW-DF2": 0.01, "r²SCAN+rVV10": 0.01, "optB88-vdW": 0.01, "RPBE": 0.02}, {"member": "TaSi₂(10-12)", "rev-vdW-DF2": 0.02, "r²SCAN+rVV10": 0.02, "optB88-vdW": 0.03, "RPBE": 0.01}, {"member": "TiSi(210)", "r²SCAN+rVV10": 0.71, "optB88-vdW": 0.74, "RPBE": 0.57}, {"member": "Ti₅Si₃(0001)", "note": "SiHCl* has no spin in r²SCAN+rVV10, which would make the slab a stronger magnet. Its energy includes rev-vdW-DF2's change with spin less the clean slab's, of -0.01 eV. SiHCl* had the program's warning on its electronic state: unconfirmed state. H* has no spin in r²SCAN+rVV10, which would make the slab a stronger magnet. Its energy includes rev-vdW-DF2's change with spin less the clean slab's, of -0.03 eV. H* had the program's warning on its electronic state: changed order, unconfirmed state. SiCl* has no spin in r²SCAN+rVV10, which would make the slab a stronger magnet. Its energy includes rev-vdW-DF2's change with spin less the clean slab's, of -0.01 eV. SiCl* had the program's warning on its electronic state: unconfirmed state. The top has no spin in r²SCAN+rVV10, which would make the slab a stronger magnet. Its energy includes rev-vdW-DF2's change with spin less the clean slab's, of -0.01 eV. The top had the program's warning on its electronic state: unconfirmed state. ", "rev-vdW-DF2": 0.72, "r²SCAN+rVV10": 0.81, "optB88-vdW": 0.77, "RPBE": 0.79}, {"member": "W(110)", "rev-vdW-DF2": 0.02, "r²SCAN+rVV10": 0.02, "optB88-vdW": 0.03, "RPBE": 0.03}, {"member": "ZrSi₂(021)", "rev-vdW-DF2": 0.14, "r²SCAN+rVV10": 0.18, "optB88-vdW": 0.25, "RPBE": 0.17}, {"member": "hexagonal MoSi₂(10-11)", "note": "In DFT a rough band between a minimum of the reactants and one of the products showed no saddle above both, so the top is the highest minimum on it. ", "rev-vdW-DF2": 0.06, "r²SCAN+rVV10": 0.05, "optB88-vdW": 0.2, "RPBE": 0.06}, {"member": "tetragonal MoSi₂(110)", "note": "In DFT a rough band between a minimum of the reactants and one of the products showed no saddle above both, so the top is the highest minimum on it.", "rev-vdW-DF2": 0.07, "r²SCAN+rVV10": 0.12, "optB88-vdW": 0.05, "RPBE": 0.07}, {"member": "tetragonal MoSi₂(112)", "note": "SiCl* moves distant atoms of the slab by up to 0.44 Å, so its energy may include a change of the face itself. ", "rev-vdW-DF2": 0.6, "r²SCAN+rVV10": 0.69, "optB88-vdW": 0.65, "RPBE": 0.63}, {"member": "tetragonal WSi₂(112)", "rev-vdW-DF2": 0.59, "r²SCAN+rVV10": 0.67, "optB88-vdW": 0.64, "RPBE": 0.61}, {"member": "δ-Ni₂Si(100)", "rev-vdW-DF2": 0.24, "r²SCAN+rVV10": 0.31, "optB88-vdW": 0.28, "RPBE": 0.21}]}]}